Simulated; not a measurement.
{"formula": "Pd3Zn2", "space_group": "P4/mmm", "property": "orbital make-up of the electronic states", "method": {"name": "r²SCAN, with Löwdin's projections of the states", "program": "our DFT code", "known_error": "In our tests on 61 crystals, our DFT code and VASP agreed within 0.05 eV on a centre and 1 point on a share nine times in ten, but another choice of orbitals often changes a share by 10 to 60% of itself, and typically moves a centre by 0.1 eV, or by 0.3 for an early metal's d and 0.7 for a metal's p."}, "notes": ["Our DFT code projects the states on free atoms' orbitals, made orthogonal by Löwdin's method, and our own script averages over energy, so counts and shares are approximate.", "A shell's centre is the mean energy of the middle 80% of its filled states, over all its element's atoms, and its marks are the means around their 10% and 90% points. Its count includes its share of the bonds, so a formally empty shell has one too.", "In our tests against measurement (in arXiv:1505.05245 and arXiv:2007.11150), r²SCAN put the d states of Zn and Cd 1.6 to 3.2 eV too high.", "Energies are from the Fermi level, and states are counted down to −12 eV, or −17 for Zn 3d. A shell may have gaps between its marks, so its centre is a mean and needn't be a level. Weight in a distant band can pull a mark far out, and the centre too.", "Densities of states are of both spins, and are converged to about 5%, except beside narrow peaks and in dips. Those at the Fermi level are averaged over about 0.1 eV, so beside a steep edge they take in its tail."], "caution": "Some of these results are doubtful; see the notes after them.", "values": {"filled_shells": {"Pd 4d": {"electrons_per_atom": 9.5, "centre_eV": -2.94, "lower_mark_eV": -5.0, "upper_mark_eV": -1.1}, "Zn 3d": {"electrons_per_atom": 10.0, "centre_eV": -7.4, "lower_mark_eV": -7.8, "upper_mark_eV": -6.5}}, "states_at_the_fermi_level_per_eV_per_atom": 0.28, "mean_states_per_eV_per_atom_in_ranges_from_the_fermi_level": {"−1.5 to 0 eV": 0.67, "−0.3 to 0 eV": 0.34, "0 to 0.3 eV": 0.27, "0 to 1.5 eV": 0.3}, "shares_at_the_fermi_level_percent": {"Pd 4d": 52, "Zn 3d": 1, "the rest": 47}, "states_at_the_fermi_level_per_eV_per_atom_of_its_element": {"Pd 4d": 0.25, "Zn 3d": 0.006}}, "structure": {"cell": {"a": 2.888, "c": 16.95}, "sites": [["Pd", "1a", 0, 0, 0], ["Pd", "1d", 0.5, 0.5, 0.5], ["Pd", "2g", 0, 0, 0.1967], ["Pd", "2g", 0, 0, 0.388], ["Zn", "2h", 0.5, 0.5, 0.0989], ["Zn", "2h", 0.5, 0.5, 0.2963]], "relaxed_in": "r²SCAN", "starting_structure": "a calculated one from the Alexandria database"}, "ground_state": {"method": "r²SCAN", "program": "our DFT code", "energy_above_hull_meV_per_atom": 27, "magnetic_order": "none"}, "notes_on_the_results": {"notes": ["Within 1.5 eV of the Fermi level the density of states, per eV and atom and averaged over about 0.1 eV, is highest (1.01) at −0.50 eV. Within 1.5 eV of the Fermi level it is lowest (0.26) at +0.20 eV.", "The rest of the states lies in shells that aren't named, such as most elements' outer s, or in no orbital, as between the atoms. At the Fermi level it is so large that the named shells are a poor description. Most metals' empty p shells aren't projected on, so their neighbours' counts and shares take in part of that weight."]}, "run_times": {"this_property": ["Our DFT code, r²SCAN single point with density of states (10 atoms, 432 k-points, 2,116-point k-mesh for the density of states): 24 s on 16 vCPUs (AMD EPYC)."]}}